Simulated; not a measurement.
{"formula": "Li7PaSe6", "space_group": "R3", "property": "refractive index and optical absorption", "method": {"name": "r²SCAN by independent particles, moved to HSE06's gap, without excitons, local fields, phonons or spin–orbit coupling", "program": "dft", "known_error": "In our tests on 54 crystals with direct gaps over 1.2 eV, it missed the refractive index measured below the gap by 3% on average, while Abbe numbers were about a quarter too high, and absorption near the edge was often only half the measured."}, "notes": ["If p, d or f levels of Pa form a band edge, spin–orbit coupling mixes them, which can brighten a weak or forbidden transition, though not one that parity forbids. r²SCAN misplaces the f levels of Pa, so the transitions from or to them are unreliable.", "The onsets share the error of HSE06's gap. In our three tests on gaps that end in an empty f level, HSE06 without spin–orbit coupling lay 0 to 1.1 eV above the measured optical gap.", "Coordinates of k are in the reciprocal axes of the conventional cell.", "The remaining notes are on the crystal's structure and ground state.", "Few compounds of Pa have been made, so a missing competing phase is likelier than usual.", "The gap in r²SCAN is typically 20 to 30% too narrow, by our tests.", "With spin–orbit coupling a gap in r²SCAN is usually too narrow, so it needn't be nearer the real one than the gap without."], "caution": "Some of these results are doubtful; see the notes after them.", "structure": {"cell": {"a": 7.285, "c": 19.712}, "sites": [["Li", "3a", 0, 0, 0], ["Li", "9b", 0.0038, 0.7035, 0.5521], ["Li", "9b", 0.0078, 0.3637, 0.4571], ["Pa", "3a", 0, 0, 0.338], ["Se", "9b", 0.0279, 0.6757, 0.0861], ["Se", "9b", 0.034, 0.3405, 0.9232]], "relaxed_in": "r²SCAN", "starting_structure": "a calculated one from the Alexandria database"}, "values": {"refractive_index_at_long_wavelengths": 2.24, "electronic_permittivity": 5.01, "refractive_index_at_589_nm": 2.39, "refractive_index_at_589_nm_by_polarisation": {"across c": 2.37, "along c": 2.43}, "birefringence_at_long_wavelengths": 0.049, "birefringence_at_589_nm": 0.064, "abbe_number": 9.4, "onset_of_direct_absorption_at_1_per_μm_eV": 3.0, "onset_above_band_gap_eV": 0.08, "onset_of_direct_absorption_at_10_per_μm_eV": 3.25, "direct_absorption_at_589_nm_per_μm": 0, "efficiency_of_an_ideal_solar_cell_0.5_μm_thick_by_direct_absorption_percent": 4.2}, "ground_state": {"method": "r²SCAN", "program": "dft", "energy_above_hull_meV_per_atom": 19, "magnetic_order": "none"}, "notes_on_the_results": {"notes": ["Every transition is moved up by 1.01 eV, which makes the least direct gap 2.98 eV, as in HSE06. The band gap in HSE06 is 2.92 eV, and without phonons nothing is absorbed between the two.", "The transition across r²SCAN's least direct gap, at a point near k = (0.18, −0.07, 0.67), is weak: its Kane energy 2|p|²/m is 0.01 eV, as a mean over polarisations (0.02 across c and 0.00 along c). The first transition at that point whose mean Kane energy is 1 eV or more lies 2.61 eV higher.", "The polarisations' onsets lie close together: their spread, from where one reaches 1 per μm to where all do, is 0.02 eV.", "Up to 10 eV, the mean ε₂, smoothed by 0.1 eV, has peaks of 4.6 at 3.6 eV, 6.8 at 5.5 eV and 7.3 at 8.1 eV.", "Sunlight (AM1.5G) offers 2.3 mA/cm² above the band gap of 2.92 eV, of which a film 500 nm thick on a mirror, with no reflection at its front, absorbs 1.7 by direct transitions. With only the radiative loss of a perfect absorber with that gap, a film's efficiency would be 4.2%.", "Spin–orbit coupling, which is left out, narrows the least direct gap by 0.27 eV, and may move the onsets by as much. The Abbe number would be lower, with the edge so near to blue light."]}, "run_times": {"this_property": ["HSE06 single point with band energies (14 atoms, 50 k-points, bands at 4 k-points): 2.3 min on 16 vCPUs (Intel Xeon).", "r²SCAN single point with independent-particle optics (14 atoms, 4×4×4 k-mesh, 135 bands, k·p interpolation between the k-points): 75 s on 4 vCPUs (Intel Xeon).", "r²SCAN single point with independent-particle optics (14 atoms, 4×4×4 k-mesh, 1 k-point for the optics, 36 empty bands): 42 s on 4 vCPUs (Intel Xeon).", "Together these used 45 vCPU-minutes."]}}